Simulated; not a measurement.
{"material": "amorphous Al₀.₅Si₀.₅O₁.₅N₀.₁₇ on GaN", "family": "amorphous insulators on GaN and silicon carbide", "design": {"channel": "GaN", "host": "Al", "guest": "Si", "share": 0.5, "nitrogen": 0.1}, "what": "one cell of amorphous Al₀.₅Si₀.₅O₁.₅N₀.₁₇", "formula": "Al23N7O70Si23", "method": "Quenched from the melt with the learned potential PET-MAD, which also gave the vibrations, and relaxed with its cell in r²SCAN (our DFT code). The gap with vibrations is from one snapshot, so its difference from the gap at rest is noisy. A gap is at Γ. It passes over one filled level for every 20 anions, and up to as many empty ones that are spread over fewer than ten atoms. The optical permittivity is from r²SCAN in VASP.", "check_against_measurements": {"summary": "Barriers for holes were compared with 18 photoemission values from three groups, mostly of simple oxides on GaN. A change of insulator within one group's values was 0.63 eV off, against 1.03 eV for predicting no change, but among the metal oxides alone it was hardly better than predicting no change. Barriers for electrons failed the same check (1.6 eV off, no better than no change), and oxynitrides, the interface's own dipole and the other properties are unchecked.", "properties": {"barrier for holes": {"bar": "missed, with an error in a change of 0.63 eV, where 0.5 was allowed and predicting no change gives 1.03", "least_change_taken_as_resolved": "0.65 eV"}}, "failed": {"barrier for electrons": "an error in a change of 1.63 eV, against a bar of 0.50 and 1.60 for predicting no change"}}, "known_limit": "Against 12 measured cases on GaN and SiC, ten of this method's conduction edges were within about 0.8 eV, as often high as low. MgO's was about 3 eV too low, and that of an oxide of Al and Ti 1.5 eV too high. So a change in the barrier for electrons between insulators was no better than predicting none.", "caveats": ["By our own rule, a cell is partly crystallised if its cations' strongest Bragg peak is over half a perfect crystal's. Glassy ones have 0.15 to 0.4 of it, and some lie between.", "The hybrid's gaps of these glasses can miss those of real films by about 2 eV either way. Silica's is 9.9 eV against a measured 8.9 (Afanas'ev and Stesmans, 2000), and MgO's barriers on GaN are 2.3 eV for holes and 0.1 for electrons, against a measured 1.2 and 2.8 (Supardan and colleagues, 2019)."], "quench_ps": 13.8, "partly_crystallised": false, "density_g_cm3": 2.413, "optical_permittivity_zz": 2.339, "gap_ev": {"r2scan": 4.205, "hse06": 5.205, "dielectric_dependent_pbe0": 7.634, "dielectric_dependent_pbe0_with_vibrations": 7.293}, "cations": {"Al": {"anions_around": 4.304, "median_bond_angstrom": 1.8}, "Si": {"anions_around": 4.0, "median_bond_angstrom": 1.633}}, "largest_force_left_ev_angstrom": 0.011, "structure_from_learned_potential": {"lattice_angstrom": [[12.003, 0.0, 0.0], [0.0, 12.003, 0.0], [0.0, 0.0, 12.003]], "sites_fractional": [["O", 0.653, 0.3751, 0.8053], ["O", 0.1041, 0.7869, 0.4179], ["Si", 0.5721, 0.7946, 0.4559], ["O", 0.8556, 0.1837, 0.3007], ["Si", 0.7453, 0.6827, 0.374], ["O", 0.2381, 0.6005, 0.4352], ["O", 0.7472, 0.0969, 0.034], ["Al", 0.3845, 0.3412, 0.8783], ["Al", 0.8194, 0.0027, 0.7034], ["O", 0.7706, 0.7233, 0.01], ["O", 0.5339, 0.2335, 0.6604], ["O", 0.9995, 0.7437, 0.0195], ["Si", 0.6416, 0.4344, 0.6833], ["Al", 0.0825, 0.6189, 0.9715], ["O", 0.1456, 0.318, 0.1528], ["Al", 0.206, 0.0381, 0.953], ["O", 0.8456, 0.7829, 0.4044], ["O", 0.6538, 0.7865, 0.5607], ["O", 0.3415, 0.999, 0.6845], ["Al", 0.6448, 0.7937, 0.7119], ["O", 0.7232, 0.974, 0.4164], ["O", 0.9418, 0.6176, 0.6765], ["O", 0.4362, 0.3487, 0.1735], ["Si", 0.6496, 0.1841, 0.0615], ["O", 0.2931, 0.3739, 0.9975], ["O", 0.8879, 0.9582, 0.5586], ["Al", 0.1563, 0.3208, 0.9965], ["O", 0.8927, 0.4668, 0.4382], ["N", 0.1323, 0.0945, 0.5649], ["N", 0.6416, 0.3774, 0.5543], ["O", 0.8669, 0.9196, 0.9802], ["Al", 0.968, 0.8049, 0.2957], ["Si", 0.8756, 0.0529, 0.0156], ["O", 0.1621, 0.0861, 0.8169], ["O", 0.7523, 0.3506, 0.3538], ["O", 0.096, 0.7999, 0.2118], ["Al", 0.0269, 0.9973, 0.6073], ["Si", 0.9148, 0.5391, 0.3247], ["O", 0.0973, 0.8748, 0.628], ["O", 0.9892, 0.254, 0.4569], ["Al", 0.3392, 0.709, 0.4116], ["O", 0.2976, 0.7201, 0.2735], ["Si", 0.3166, 0.3034, 0.5507], ["O", 0.6216, 0.1973, 0.1998], ["O", 0.347, 0.0087, 0.9542], ["O", 0.2889, 0.7985, 0.5279], ["Si", 0.0915, 0.225, 0.5371], ["O", 0.0967, 0.3094, 0.8612], ["Si", 0.8685, 0.8044, 0.0497], ["O", 0.3181, 0.1618, 0.1997], ["Al", 0.738, 0.4509, 0.4646], ["O", 0.8758, 0.812, 0.1815], ["Al", 0.2812, 0.6333, 0.1539], ["Si", 0.3994, 0.5011, 0.6879], ["O", 0.0018, 0.641, 0.3239], ["O", 0.0997, 0.6408, 0.8331], ["O", 0.5305, 0.5152, 0.6891], ["N", 0.1257, 0.478, 0.6756], ["O", 0.9659, 0.4312, 0.253], ["Si", 0.8645, 0.5319, 0.7469], ["Al", 0.9009, 0.3179, 0.3623], ["O", 0.9416, 0.9544, 0.3474], ["O", 0.7111, 0.5923, 0.4641], ["O", 0.3383, 0.441, 0.5755], ["O", 0.7436, 0.8918, 0.7433], ["Al", 0.4545, 0.2054, 0.1629], ["Si", 0.4667, 0.9627, 0.7064], ["O", 0.6885, 0.3049, 0.0111], ["N", 0.614, 0.1703, 0.4394], ["O", 0.6349, 0.7519, 0.3418], ["Si", 0.5572, 0.2639, 0.5291], ["O", 0.3778, 0.201, 0.8627], ["O", 0.0469, 0.2587, 0.672], ["Al", 0.6093, 0.1261, 0.7162], ["Si", 0.4083, 0.4261, 0.069], ["Al", 0.239, 0.1001, 0.6826], ["N", 0.4933, 0.4044, 0.9605], ["O", 0.7488, 0.1257, 0.7168], ["O", 0.1422, 0.9225, 0.0198], ["O", 0.3396, 0.6204, 0.658], ["O", 0.3837, 0.5529, 0.103], ["O", 0.1726, 0.5581, 0.2223], ["O", 0.1953, 0.6996, 0.0472], ["Al", 0.4013, 0.7499, 0.6213], ["Si", 0.8403, 0.9213, 0.4375], ["O", 0.8512, 0.5881, 0.8678], ["Al", 0.0898, 0.4509, 0.1723], ["Si", 0.0714, 0.6056, 0.7088], ["O", 0.1014, 0.1306, 0.2583], ["O", 0.4662, 0.7055, 0.4831], ["O", 0.9383, 0.0485, 0.1314], ["Si", 0.7316, 0.6371, 0.9133], ["O", 0.6767, 0.5274, 0.9706], ["N", 0.4882, 0.8263, 0.7122], ["O", 0.5108, 0.911, 0.4321], ["O", 0.1943, 0.3063, 0.4898], ["O", 0.9335, 0.4178, 0.7691], ["O", 0.5198, 0.0447, 0.8158], ["O", 0.9599, 0.0426, 0.729], ["O", 0.173, 0.1633, 0.0343], ["Al", 0.962, 0.0841, 0.265], ["Al", 0.1489, 0.6702, 0.3237], ["Al", 0.7037, 0.2127, 0.3242], ["Si", 0.4404, 0.0987, 0.9227], ["O", 0.6616, 0.6882, 0.8135], ["O", 0.3411, 0.4398, 0.7862], ["O", 0.8052, 0.6037, 0.2787], ["O", 0.9434, 0.1299, 0.9288], ["N", 0.5166, 0.1438, 0.0322], ["O", 0.5597, 0.0201, 0.6191], ["O", 0.4274, 0.2799, 0.4795], ["Al", 0.2232, 0.5436, 0.5715], ["Al", 0.0249, 0.1463, 0.8106], ["O", 0.2967, 0.2326, 0.6603], ["O", 0.0799, 0.4825, 0.028], ["Al", 0.596, 0.0241, 0.472], ["Si", 0.1888, 0.1834, 0.1736], ["Si", 0.0593, 0.3742, 0.7438], ["Si", 0.6296, 0.4046, 0.9383], ["Si", 0.1517, 0.793, 0.5432], ["Si", 0.113, 0.8092, 0.0784], ["O", 0.7539, 0.5119, 0.6755], ["O", 0.1369, 0.6713, 0.6076]]}, "structure_after_r2scan": {"lattice_angstrom": [[12.064, -0.059, -0.029], [-0.059, 11.977, 0.378], [-0.029, 0.378, 11.846]], "sites_fractional": [["O", 0.6497, 0.3769, 0.8082], ["O", 0.103, 0.7961, 0.407], ["Si", 0.574, 0.7962, 0.4514], ["O", 0.8561, 0.1864, 0.304], ["Si", 0.7456, 0.6853, 0.3693], ["O", 0.2386, 0.6077, 0.4292], ["O", 0.7418, 0.0872, 0.0306], ["Al", 0.3887, 0.3412, 0.8864], ["Al", 0.8195, 0.9911, 0.7035], ["O", 0.7761, 0.7189, 0.0096], ["O", 0.5338, 0.2251, 0.6657], ["O", 0.9999, 0.7419, 0.0146], ["Si", 0.6415, 0.4379, 0.6816], ["Al", 0.0839, 0.6212, 0.966], ["O", 0.1487, 0.319, 0.1614], ["Al", 0.2036, 0.0474, 0.9598], ["O", 0.8447, 0.7817, 0.4067], ["O", 0.6503, 0.7804, 0.5618], ["O", 0.3374, 0.9966, 0.6919], ["Al", 0.6379, 0.7869, 0.7135], ["O", 0.7244, 0.9774, 0.4188], ["O", 0.9413, 0.6226, 0.6663], ["O", 0.4449, 0.3411, 0.1812], ["Si", 0.6483, 0.1729, 0.0657], ["O", 0.2996, 0.372, 0.0051], ["O", 0.8889, 0.9521, 0.5591], ["Al", 0.1584, 0.3317, 0.0016], ["O", 0.8863, 0.4645, 0.4403], ["N", 0.1286, 0.1006, 0.5727], ["N", 0.6421, 0.3758, 0.5572], ["O", 0.8696, 0.9224, 0.9777], ["Al", 0.9736, 0.8079, 0.2988], ["Si", 0.872, 0.0547, 0.0112], ["O", 0.1588, 0.091, 0.8201], ["O", 0.7495, 0.3511, 0.3495], ["O", 0.0975, 0.7924, 0.2064], ["Al", 0.0269, 0.9938, 0.6064], ["Si", 0.9154, 0.5423, 0.3264], ["O", 0.1039, 0.8754, 0.6197], ["O", 0.9876, 0.2609, 0.4607], ["Al", 0.3408, 0.7152, 0.4013], ["O", 0.3015, 0.7255, 0.2604], ["Si", 0.3167, 0.3083, 0.5502], ["O", 0.6237, 0.1846, 0.2046], ["O", 0.3413, 0.008, 0.9632], ["O", 0.291, 0.8049, 0.5142], ["Si", 0.0897, 0.2317, 0.5418], ["O", 0.1053, 0.3246, 0.8663], ["Si", 0.8718, 0.8024, 0.0478], ["O", 0.3184, 0.1572, 0.2076], ["Al", 0.7339, 0.4483, 0.458], ["O", 0.8826, 0.8112, 0.1805], ["Al", 0.2842, 0.6342, 0.1488], ["Si", 0.4002, 0.5021, 0.6835], ["O", 0.0046, 0.6411, 0.3333], ["O", 0.0991, 0.6416, 0.8246], ["O", 0.5305, 0.5172, 0.6796], ["N", 0.122, 0.4808, 0.6693], ["O", 0.9652, 0.4367, 0.2554], ["Si", 0.864, 0.5361, 0.7431], ["Al", 0.8973, 0.3205, 0.362], ["O", 0.9395, 0.9548, 0.3454], ["O", 0.7033, 0.5888, 0.4565], ["O", 0.3376, 0.4448, 0.5725], ["O", 0.7395, 0.8808, 0.7441], ["Al", 0.4559, 0.1976, 0.1689], ["Si", 0.4615, 0.9575, 0.7135], ["O", 0.6886, 0.2959, 0.0141], ["N", 0.6129, 0.1726, 0.4455], ["O", 0.6386, 0.7612, 0.337], ["Si", 0.5567, 0.2634, 0.5332], ["O", 0.384, 0.2023, 0.8667], ["O", 0.0424, 0.2597, 0.6804], ["Al", 0.611, 0.1154, 0.7194], ["Si", 0.4132, 0.4244, 0.0754], ["Al", 0.238, 0.1001, 0.6872], ["N", 0.497, 0.4084, 0.9652], ["O", 0.7502, 0.1141, 0.715], ["O", 0.1337, 0.9277, 0.0171], ["O", 0.3385, 0.6213, 0.6524], ["O", 0.3842, 0.549, 0.1079], ["O", 0.1718, 0.5613, 0.2211], ["O", 0.1964, 0.7028, 0.038], ["Al", 0.4003, 0.7528, 0.6143], ["Si", 0.8395, 0.9189, 0.4375], ["O", 0.8536, 0.593, 0.8623], ["Al", 0.0918, 0.4509, 0.1773], ["Si", 0.0701, 0.6074, 0.7003], ["O", 0.1, 0.1259, 0.2646], ["O", 0.4656, 0.7083, 0.4768], ["O", 0.9348, 0.0586, 0.1282], ["Si", 0.7362, 0.6322, 0.9164], ["O", 0.6911, 0.5165, 0.9798], ["N", 0.4822, 0.8204, 0.7147], ["O", 0.5141, 0.9149, 0.4294], ["O", 0.1929, 0.3144, 0.491], ["O", 0.9319, 0.421, 0.769], ["O", 0.5159, 0.0355, 0.8235], ["O", 0.9599, 0.0268, 0.7311], ["O", 0.173, 0.1687, 0.0405], ["Al", 0.9588, 0.0885, 0.2632], ["Al", 0.1494, 0.6752, 0.3149], ["Al", 0.7039, 0.2118, 0.3271], ["Si", 0.4397, 0.0937, 0.9288], ["O", 0.6544, 0.6786, 0.8198], ["O", 0.3441, 0.4375, 0.786], ["O", 0.8082, 0.6106, 0.276], ["O", 0.935, 0.1351, 0.9174], ["N", 0.5151, 0.1341, 0.0402], ["O", 0.5565, 0.0149, 0.624], ["O", 0.428, 0.2861, 0.4812], ["Al", 0.2228, 0.547, 0.5679], ["Al", 0.0192, 0.1381, 0.8003], ["O", 0.297, 0.2324, 0.6621], ["O", 0.085, 0.4836, 0.0292], ["Al", 0.5974, 0.0242, 0.4762], ["Si", 0.1901, 0.1824, 0.1805], ["Si", 0.0575, 0.3775, 0.7471], ["Si", 0.6321, 0.4017, 0.9427], ["Si", 0.1546, 0.7991, 0.5322], ["Si", 0.1127, 0.8072, 0.0712], ["O", 0.7521, 0.5177, 0.6745], ["O", 0.1395, 0.675, 0.5986]]}, "run_times": ["r²SCAN and HSE06 on the channel's crystal in our DFT code (4 atoms): 11 s on 16 vCPUs (Intel Xeon).", "melt, quench and vibrations of the glass with PET-MAD, 6 runs (123 atoms): 2,632 to 2,763 s each on 4 vCPUs (AMD EPYC).", "r²SCAN relaxation of the glass in our DFT code, 6 runs (123 atoms): 181 to 323 s each on 16 vCPUs (AMD EPYC, Intel Xeon).", "levels of the glass in our DFT code, once with HSE06 and twice with dielectric-dependent PBE0, 6 runs (123 atoms): 155 to 327 s each on 16 vCPUs (AMD EPYC).", "melt and quench of the insulator on the channel with PET-MAD, 10 runs (305 atoms): 1,427 to 2,231 s each on 16 vCPUs (AMD EPYC).", "r²SCAN relaxation of the stack in our DFT code, 10 runs (395 atoms): 402 to 655 s each on 16 vCPUs (AMD EPYC, Intel Xeon)."]}